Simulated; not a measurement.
{"formula": "V2Rh9Zn", "space_group": "P4/mmm", "property": "orbital make-up of the electronic states", "method": {"name": "r²SCAN, with Löwdin's projections of the states", "program": "our DFT code", "known_error": "In our tests on 61 crystals, our DFT code and VASP agreed within 0.05 eV on a centre and 1 point on a share nine times in ten, but another choice of orbitals often changes a share by 10 to 60% of itself, and typically moves a centre by 0.1 eV, or by 0.3 for an early metal's d and 0.7 for a metal's p."}, "notes": ["Our DFT code projects the states on free atoms' orbitals, made orthogonal by Löwdin's method, and our own script averages over energy, so counts and shares are approximate.", "A shell's centre is the mean energy of the middle 80% of its filled states, over all its element's atoms, and its marks are the means around their 10% and 90% points. Its count includes its share of the bonds, so a formally empty shell has one too.", "In our tests against measurement (in arXiv:1505.05245 and arXiv:2007.11150), r²SCAN put the d states of Zn and Cd 1.6 to 3.2 eV too high.", "Energies are from the Fermi level, and states are counted down to −12 eV, or −17 for V 3d and Zn 3d. A shell may have gaps between its marks, so its centre is a mean and needn't be a level. Weight in a distant band can pull a mark far out, and the centre too.", "Densities of states are of both spins, and are converged to about 5%, except beside narrow peaks and in dips. Those at the Fermi level are averaged over about 0.1 eV, so beside a steep edge they take in its tail.", "The rest of the states lies in shells that aren't named, such as most elements' outer s, or in no orbital, as between the atoms. Most metals' empty p shells aren't projected on, so their neighbours' counts and shares take in part of that weight."], "values": {"filled_shells": {"V 3d": {"electrons_per_atom": 3.7, "centre_eV": -2.38, "lower_mark_eV": -5.0, "upper_mark_eV": -0.5}, "Rh 4d": {"electrons_per_atom": 8.2, "centre_eV": -2.97, "lower_mark_eV": -5.2, "upper_mark_eV": -0.8}, "Zn 3d": {"electrons_per_atom": 10.0, "centre_eV": -7.06, "lower_mark_eV": -7.2, "upper_mark_eV": -6.2}}, "states_at_the_fermi_level_per_eV_per_atom": 0.74, "mean_states_per_eV_per_atom_in_ranges_from_the_fermi_level": {"−1.5 to 0 eV": 1.22, "−0.3 to 0 eV": 0.9, "0 to 0.3 eV": 0.71, "0 to 1.5 eV": 1.04}, "shares_at_the_fermi_level_percent": {"Rh 4d": 69, "V 3d": 17, "the rest": 13}, "states_at_the_fermi_level_per_eV_per_atom_of_its_element": {"V 3d": 0.75, "Rh 4d": 0.69, "Zn 3d": 0.035}}, "structure": {"cell": {"a": 3.78, "c": 11.358}, "sites": [["V", "2g", 0, 0, 0.328], ["Rh", "1c", 0.5, 0.5, 0], ["Rh", "2e", 0, 0.5, 0.5], ["Rh", "2h", 0.5, 0.5, 0.3364], ["Rh", "4i", 0, 0.5, 0.173], ["Zn", "1a", 0, 0, 0]], "relaxed_in": "r²SCAN", "starting_structure": "a calculated one from the Alexandria database"}, "ground_state": {"method": "r²SCAN", "program": "our DFT code", "energy_above_hull_meV_per_atom": 15, "magnetic_order": "none"}, "notes_on_the_results": {"notes": ["Within 1.5 eV of the Fermi level the density of states, per eV and atom and averaged over about 0.1 eV, is highest (1.59) at −1.25 eV. Within 1.5 eV of the Fermi level it is lowest (0.64) at +0.45 eV."]}, "run_times": {"this_property": ["Our DFT code, r²SCAN single point with density of states (12 atoms, 243 k-points, 1,734-point k-mesh for the density of states): 34 s on 16 vCPUs (AMD EPYC)."]}}